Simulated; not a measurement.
{"formula": "MgRhCuZn", "space_group": "F-43m", "property": "orbital make-up of the electronic states", "method": {"name": "r²SCAN, with Löwdin's projections of the states", "program": "our DFT code", "known_error": "In our tests on 61 crystals, our DFT code and VASP agreed within 0.05 eV on a centre and 1 point on a share nine times in ten, but another choice of orbitals often changes a share by 10 to 60% of itself, and typically moves a centre by 0.1 eV, or by 0.3 for an early metal's d and 0.7 for a metal's p."}, "notes": ["Our DFT code projects the states on free atoms' orbitals, made orthogonal by Löwdin's method, and our own script averages over energy, so counts and shares are approximate.", "A shell's centre is the mean energy of the middle 80% of its filled states, over all its element's atoms, and its marks are the means around their 10% and 90% points. Its count includes its share of the bonds, so a formally empty shell has one too.", "In our tests against measurement (in arXiv:1505.05245 and arXiv:2007.11150), r²SCAN put the d states of Zn and Cd 1.6 to 3.2 eV too high.", "Energies are from the Fermi level, and states are counted down to −12 eV, or −17 for Zn 3d. A shell may have gaps between its marks, so its centre is a mean and needn't be a level. Weight in a distant band can pull a mark far out, and the centre too.", "Densities of states are of both spins, and are converged to about 5%, except beside narrow peaks and in dips. Those at the Fermi level are averaged over about 0.1 eV, so beside a steep edge they take in its tail."], "caution": "Some of these results are doubtful; see the notes after them.", "values": {"filled_shells": {"Rh 4d": {"electrons_per_atom": 8.9, "centre_eV": -2.37, "lower_mark_eV": -4.4, "upper_mark_eV": -1.3}, "Cu 3d": {"electrons_per_atom": 9.8, "centre_eV": -3.3, "lower_mark_eV": -4.1, "upper_mark_eV": -2.3}, "Zn 3d": {"electrons_per_atom": 10.0, "centre_eV": -7.33, "lower_mark_eV": -7.5, "upper_mark_eV": -6.9}}, "states_at_the_fermi_level_per_eV_per_atom": 0.38, "mean_states_per_eV_per_atom_in_ranges_from_the_fermi_level": {"−1.5 to 0 eV": 0.43, "−0.3 to 0 eV": 0.36, "0 to 0.3 eV": 0.38, "0 to 1.5 eV": 0.33}, "shares_at_the_fermi_level_percent": {"Rh 4d": 35, "Cu 3d": 8, "Zn 3d": 1, "the rest": 57}, "states_at_the_fermi_level_per_eV_per_atom_of_its_element": {"Rh 4d": 0.53, "Cu 3d": 0.12, "Zn 3d": 0.011}}, "structure": {"cell": {"a": 6.029}, "sites": [["Mg", "4a", 0, 0, 0], ["Rh", "4c", 0.25, 0.25, 0.25], ["Cu", "4d", 0.75, 0.75, 0.75], ["Zn", "4b", 0.5, 0.5, 0.5]], "relaxed_in": "r²SCAN", "starting_structure": "a calculated one from the Open Quantum Materials Database"}, "ground_state": {"method": "r²SCAN", "program": "our DFT code", "energy_above_hull_meV_per_atom": 42, "magnetic_order": "none"}, "notes_on_the_results": {"notes": ["Within 1.5 eV of the Fermi level the density of states, per eV and atom and averaged over about 0.1 eV, is highest (1.04) at the lower end of that range. Within 1.5 eV of the Fermi level it is lowest (0.21) at −0.70 eV.", "The rest of the states lies in shells that aren't named, such as most elements' outer s, or in no orbital, as between the atoms. At the Fermi level it is so large that the named shells are a poor description. Most metals' empty p shells aren't projected on, so their neighbours' counts and shares take in part of that weight."]}, "run_times": {"this_property": ["Our DFT code, r²SCAN single point with density of states (4 atoms, 10×10×10 k-mesh, 19×19×19 k-mesh for the density of states): 20 s on 4 vCPUs (AMD EPYC)."]}}